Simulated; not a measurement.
{"reaction": "Ir(hfac)(CO)2 + NH3 → Ir(NH2)(CO)2 + Hhfac", "what": "Exchange of hfac in dicarbonyl(hexafluoroacetylacetonato)iridium with NH3, in the gas", "ligands": {"hfac": "hexafluoroacetylacetonato", "CO": "carbonyl", "NH2": "amido"}, "about": "Each species is calculated as one uncharged molecule in vacuum, in its lowest form found, whatever its form in a real solid, liquid or vapour. Molecules are chosen to fill series, and some have never been made.", "series": ["Exchange of X in Ir(CO)2X with NH3, in the gas"], "method": {"program": "The DFT code, in Gaussian basis sets, with all electrons and scalar relativity (X2C).", "structures": "Shapes, conformers and spins were searched with the learned potential OrbMol-v2. The lowest few of each spin were then relaxed in PBE0-D3(BJ), which also gave the harmonic vibrations. That used x2c-TZVPPall on C and H, and the energies' basis on other atoms.", "energies": "Single points on those structures, each with a search for lower electronic states, in x2c-TZVPPall (quadruple zeta from K on) with added diffuse functions, and with no counterpoise correction. Open shells are unrestricted, and so is a singlet where that lowers it. Each species has the spin that is lowest in ωB97M-V, which is the main method. ωB97M(2) is a double hybrid. Its second-order term can fail badly for a partly filled d shell, above all in the first row.", "CCSD(T)": "On restricted Hartree–Fock orbitals, in x2c-TZVPPall, plus MP2's change on going to x2c-QZVPPall with added diffuse functions. Hf to Hg instead have cc-pwCVTZ-PP and cc-pwCVQZ-PP, with core potentials. The valence is correlated, with any shells just under it, and the rest is frozen. It isn't extrapolated to a complete basis.", "thermal_terms": "An ideal gas at 1 bar, of rigid rotors with PBE0-D3(BJ)'s unscaled harmonic vibrations. The entropy of modes under about 100 cm⁻¹ is damped by Grimme's formula. Only one conformer counts, so entropies and free energies of floppy molecules are rough. All the methods share these terms, and the spin–orbit shift.", "charges_and_bond_orders": "Intrinsic charges and spin populations come from the DFT code's own form of intrinsic atomic orbitals, and bond orders are Wiberg–Mayer indices in similar orbitals.", "spin_orbit_coupling": "Its shift is that of self-consistent two-component PBE0, in a triple-zeta basis with spin–orbit core potentials on heavy atoms. A light degenerate radical has its first-order lowering instead, and a free F, Cl or Br atom has its hydride's shift plus that lowering (an atom's from the DFT code's built-in PBE atom)."}, "check_against_measurements": "This reaction counts as unchecked, as the check had too few cases like it. On 30 measured exchange enthalpies (nearly all the mean, per ligand, of replacing all of a centre's halides, methyls or hydrides with HF or water), ωB97M-V is off by a mean of 5 kJ/mol (11%), and passes the marks that were set beforehand.", "check_of_the_search": "Of 139 random reactions that were searched again, with 2.5 times the effort and other random starts, 0 of 263 species and 2 of 32 saddles came out over 4 kJ/mol lower. The largest fall in a barrier was 41 kJ/mol (13%). The reaction enthalpies moved by a mean of 0.1 kJ/mol (0.04%). That leaves out 1 whose repeat hadn't ended.", "products_less_reactants": {"enthalpy_at_298_K_kJ_per_mol": {"ωB97M-V": 141.1, "PBE0-D3(BJ)": 128.1, "r²SCAN-D4": 132.4, "ωB97M(2)": 147.5, "CCSD(T)": 140.7}, "agreement": "The 5 values agree on its sign. They span 19 kJ/mol, or 14% of ωB97M-V's.", "its_parts_kJ_per_mol": {"ωB97M-V electronic energy": 143.5, "spin–orbit shift": -0.8, "PBE0-D3(BJ) zero-point energy": 2.7, "heating to 298 K": -4.3}, "PBE0-D3(BJ)_entropy_at_298_K_J_per_mol_K": 50, "ωB97M-V_Gibbs_energy_at_1_bar_kJ_per_mol": {"298 K": 126, "500 K": 114, "700 K": 102}, "D3(BJ)_dispersion's_part_of_PBE0's_value_kJ_per_mol": 7.8}, "barrier": {"path": "One step, in the reactant's spin, in which one molecule of the co-reactant binds to the centre, and passes a hydrogen to the leaving ligand's donor atom. No other mechanism was searched, and one may be faster. Any complex of the two reactants isn't calculated here. Where a Lewis acid meets a base such as NH3 or H2O, the barrier from their complex can be higher by 100 kJ/mol or more.", "no_result": "In 48 tries the learned potential OrbMol-v2 found no saddle point that joins these reactants and products. That doesn't show that there is none."}, "species": [{"species": "Ir(hfac)(CO)2", "name": "dicarbonyl(hexafluoroacetylacetonato)iridium", "formula": "C7HF6IrO4", "spin": "singlet", "spins_tried": ["singlet", "triplet"], "starts_relaxed": {"by the learned potential": 30, "by DFT, until clearly higher": 6}, "in_PBE0-D3(BJ)": {"bonds_to_the_centre": [{"ligand": "hfac", "count": 1, "binds": "by 2 of its 2 possible donor atoms", "distances_Å": {"Ir–O": [2.032, 2.032]}, "sum_of_those_bonds'_orders": 0.65, "ligand's_intrinsic_charge_e": -0.54}, {"ligand": "CO", "count": 2, "distances_Å": {"Ir–C": 1.835}, "bond_order": 1.14, "relaxed_force_constant_N_per_m": 443, "ligand's_intrinsic_charge_e": 0.0}], "angles_degrees": {"C–Ir–C": [89], "C–Ir–O": [92, 179], "O–Ir–O": [88]}, "centre's_charge_e": {"intrinsic": 0.53, "Bader": 0.84}, "dipole_moment_D": 0.81, "highest_filled_level_eV": -7.57, "orbital_gap_eV": 4.36, "zero_point_energy_kJ_per_mol": 226.3, "entropy_at_298_K_J_per_mol_K": 555, "strongest_harmonic_infrared_bands_[cm⁻¹,km/mol]": [[1207, 485], [1246, 492], [1282, 448], [2123, 959], [2188, 912]], "atoms_Å": "Ir 0.000 0.000 0.000; F 2.287 -4.423 1.947; C 1.753 -3.242 2.256; F 2.674 -2.526 2.896; F 0.735 -3.452 3.087; C 1.267 -2.484 1.013; O 0.779 -1.359 1.294; C 1.396 -3.074 -0.236; C 0.964 -2.438 -1.390; C 1.134 -3.140 -2.743; F 1.682 -4.348 -2.617; F -0.049 -3.282 -3.336; F 1.916 -2.413 -3.538; O 0.426 -1.306 -1.498; H 1.842 -4.052 -0.311; C -0.375 1.166 1.367; O -0.605 1.885 2.220; C -0.700 1.215 -1.185; O -1.133 1.965 -1.925"}}, {"species": "NH3", "name": "ammonia", "formula": "H3N", "smiles": "N", "spin": "singlet"}, {"species": "Ir(NH2)(CO)2", "name": "amidodicarbonyliridium", "formula": "C2H2IrNO2", "spin": "singlet", "spins_tried": ["singlet", "triplet"], "starts_relaxed": {"by the learned potential": 30, "by DFT, until clearly higher": 12}, "in_PBE0-D3(BJ)": {"bonds_to_the_centre": [{"ligand": "NH2", "count": 1, "distances_Å": {"Ir–N": 1.896}, "bond_order": 0.81, "relaxed_force_constant_N_per_m": 430, "ligand's_intrinsic_charge_e": -0.35}, {"ligand": "CO", "count": 2, "distances_Å": {"Ir–C": 1.829}, "bond_order": 1.16, "relaxed_force_constant_N_per_m": 404, "ligand's_intrinsic_charge_e": -0.06}], "angles_degrees": {"C–Ir–C": [84], "C–Ir–N": [138]}, "centre's_charge_e": {"intrinsic": 0.47, "Bader": 0.66}, "dipole_moment_D": 2.55, "highest_filled_level_eV": -7.12, "orbital_gap_eV": 5.21, "zero_point_energy_kJ_per_mol": 114.7, "entropy_at_298_K_J_per_mol_K": 351, "strongest_harmonic_infrared_bands_[cm⁻¹,km/mol]": [[658, 82], [715, 78], [2090, 1157], [2158, 581], [3554, 42]], "atoms_Å": "Ir 0.000 0.000 0.000; N -1.667 0.369 0.824; H -2.567 0.290 0.371; H -1.784 0.672 1.781; C 1.274 0.904 -0.951; O 2.026 1.534 -1.539; C 1.114 -1.432 -0.229; O 1.758 -2.372 -0.331"}}, {"species": "Hhfac", "name": "hexafluoroacetylacetone (enol)", "formula": "C5H2F6O2", "smiles": "O=C(/C=C(\\O)C(F)(F)F)C(F)(F)F", "spin": "singlet"}], "run_times": ["search over shapes, conformers and spins, with the learned potential OrbMol-v2, 4 runs (4 to 19 atoms): 11 to 124 s each on 4 vCPUs (AMD EPYC, Intel Xeon).", "PBE0-D3(BJ) relaxations and vibrations, in the DFT code (19 atoms): 1,251 s on 16 vCPUs (AMD EPYC).", "single points in four functionals, with PBE0's charges and bond orders, in the DFT code (19 atoms): 160 s on 16 vCPUs (AMD EPYC).", "PBE0-D3(BJ) relaxations and vibrations, in the DFT code, 2 runs (4 to 8 atoms): 7 to 2,965 s each on 4 vCPUs (AMD EPYC).", "single points in four functionals, with PBE0's charges and bond orders, in the DFT code, 2 runs (4 to 8 atoms): 15 to 130 s each on 4 vCPUs (AMD EPYC).", "PBE0-D3(BJ) relaxations and vibrations, in the DFT code (15 atoms): 81 s on 8 vCPUs (AMD EPYC).", "single points in four functionals, with PBE0's charges and bond orders, in the DFT code (15 atoms): 58 s on 8 vCPUs (AMD EPYC).", "PBE0 single points without and with spin–orbit coupling, in the DFT code, 2 runs (15 to 19 atoms): 8 to 38 s each on 8 vCPUs (AMD EPYC).", "CCSD(T) in a triple-zeta basis, and MP2 in a quadruple-zeta one, in the DFT code (19 atoms): 68 s on one H200.", "PBE0 single points without and with spin–orbit coupling, in the DFT code, 2 runs (4 to 8 atoms): 3 to 9 s each on 4 vCPUs (AMD EPYC).", "CCSD(T) in a triple-zeta basis, and MP2 in a quadruple-zeta one, in the DFT code (4 atoms): 3 s on 4 vCPUs (AMD EPYC).", "CCSD(T) in a triple-zeta basis, and MP2 in a quadruple-zeta one, in the DFT code, 2 runs (8 to 15 atoms): 55 to 618 s each on 16 vCPUs (AMD EPYC).", "search for the saddle point, with the learned potential OrbMol-v2 (23 atoms): 959 s on 4 vCPUs (AMD EPYC)."]}